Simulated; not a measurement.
{"material": "amorphous SiO₂/largely crystalline HfO₂ with an oxide layer of 75% Dy and 25% Na", "family": "dipole layers between amorphous silica and largely crystalline hafnia", "design": {"dopant": "Na", "codopant": "Dy", "share": 75}, "added_cations_1e14_per_cm2": {"Dy": 5.44, "Na": 1.81}, "method": "Learned potentials made this structure. NEP89 quenched the two films, and PET-MAD relaxed them, and then, with every mass set to 25 u, melted the middle of the stack at 5000 K, held it at 3200 K for 4.5 ps, cooled it to 1400 K in 9 ps and then to 100 K, and relaxed it. r²SCAN in our DFT code at 500 eV (PAW, Γ point, dipole correction) then relaxed it for up to 12 steps, towards 0.12 eV/Å. Atoms tagged 0 stayed where the potentials put them, and those tagged 2 moved as one body. The undoped stacks' and crystalline oxides' values were calculated beforehand in our DFT code, with the same PAW files. A threshold shift is the vacuum step of a blank, which is the same stack with a layer of HfO₂, less this stack's. The learned potential is poor for open 4f shells, so it melted Y in place of Dy, and only the DFT relaxation tells the two apart. There Dy is trivalent, with its 4f electrons held in the core, so their levels are left out of the gap.", "check_against_measurements": "This method missed its check: for six elements, differences between mean shifts were 0.32 V off, where 0.25 was allowed and predicting no change gives 0.44. That supports a large change's direction, and not its size. The other quantities are unchecked. Measured with Dy alone, in other stacks: about −0.25 V from a 1 nm cap, of which an unknown share reached the interface (Van Elshocht et al., Journal of Vacuum Science and Technology B 27, 209, 2009). No measured shift was compared for Na.", "limits": "There is no silicon channel, gate metal or fixed charge, and the layer was put at the interface by hand. The potentials have no explicit long-range electrostatics. PET-MAD's energies favour large dipoles more than r²SCAN's do, so it probably exaggerates differences between layers. The slab's free faces can set its gap. The melt's height is fixed by an assumed volume for each oxide, which the added thickness mostly repeats.", "note": "This is one small glass. Its step scatters from glass to glass by 0.6 to 1.2 V, depending on the layer, so only the mean of many is a prediction. A state's shares are as our DFT code divides it among the atoms, and another division would give other shares.", "caution": "Some of these results are doubtful; see the notes after them.", "zero_of_the_shifts": "The blank only adds HfO₂ to HfO₂, which should shift nothing, yet its vacuum step lies 0.26 ± 0.05 V from that of the stack with no layer, for an unknown cause. So the zero of these shifts is unsure by about that much, and those from the blank were mostly more negative than the measured ones.", "threshold_shift_of_all_cells_V": {"mean": -0.84, "standard_error": 0.089, "cells": 127, "mean_from_the_stack_with_no_layer": -0.579}, "r2SCAN": {"vacuum_step_hafnia_less_silica_eV": -0.142, "slab_gap_eV": 3.727, "highest_filled_state_shares": {"Si": 0.0, "O": 0.94, "Hf": 0.01, "Dy": 0.04, "Na": 0.0}, "lowest_empty_state_shares": {"Si": 0.18, "O": 0.67, "Hf": 0.06, "Dy": 0.08, "Na": 0.03}, "threshold_shift_V": -1.459, "largest_force_left_eV_per_angstrom": 0.508, "dopants": {"Dy": {"effective_coordination_number": 4.89, "oxygen_bond_angstrom": 2.243, "share_of_its_oxygens_on_Si": 0.23, "share_of_its_oxygens_on_Hf": 0.68}, "Na": {"effective_coordination_number": 4.27, "oxygen_bond_angstrom": 2.396, "share_of_its_oxygens_on_Si": 0.22, "share_of_its_oxygens_on_Hf": 0.67}}, "Si_O_Si_bridges": 46, "oxygens_on_one_Si": 5, "O_O_bonds": 0}, "structure_from_the_learned_potentials": {"cell_angstrom": [10.5, 10.5, 29.0], "elements": "Si Si Si Si O Si O O O O O O O O Si O Si O O O O Si Si O Si O Si Si O Si O Si O O Si O O Si Si O Si O O O Si O Si O O O O O O O O Si O O O Si O O O O O O Si O O O Si O O O O Hf Hf Hf O O Hf O Hf O Hf O O Hf O O Hf Hf O O Hf Hf O O Hf Hf O O O O Hf O O Hf O Hf O O Hf O O O O O O O Hf O O O O Hf Hf O O O O O Hf Hf O O O O O O O O Hf Hf Dy O Dy O O Na O O O Dy Dy O Dy O Na O Dy O", "tags": "101101010100101010011001100100000010100100011100110111110010110101011110122222222111122111122121111111221112212121212212111211212211122212122222111111111111111111", "positions_angstrom": [[5.556, 9.851, 11.895], [0.029, 0.477, 6.475], [4.024, 1.757, 11.824], [1.532, 1.038, 10.184], [0.359, 4.674, 5.836], [8.131, 3.196, 11.724], [9.82, 3.483, 7.858], [8.01, 1.598, 12.012], [0.684, 6.24, 8.046], [7.12, 9.699, 12.27], [0.181, 1.954, 5.824], [3.672, 9.9, 8.128], [10.371, 7.208, 10.54], [10.15, 7.222, 5.847], [4.538, 3.861, 9.797], [7.643, 7.976, 5.925], [10.359, 5.985, 9.41], [6.54, 6.491, 7.723], [8.519, 3.264, 5.555], [5.272, 10.171, 10.319], [2.257, 8.918, 13.007], [5.299, 6.483, 8.735], [2.772, 0.63, 7.526], [3.247, 4.408, 10.614], [8.419, 0.059, 11.744], [7.267, 3.893, 7.778], [9.726, 9.904, 8.996], [3.074, 4.979, 12.161], [4.418, 3.445, 8.227], [9.18, 8.419, 6.352], [9.658, 9.838, 5.676], [4.358, 3.107, 6.656], [4.987, 6.878, 5.644], [2.139, 1.494, 8.754], [0.525, 3.746, 11.492], [1.559, 10.446, 6.684], [4.8, 8.409, 12.293], [0.732, 6.16, 6.416], [6.57, 6.749, 6.135], [5.209, 7.935, 9.359], [3.713, 6.039, 6.307], [9.44, 8.628, 7.971], [3.912, 6.239, 7.911], [4.307, 5.176, 13.212], [4.244, 9.23, 9.487], [2.791, 6.599, 11.857], [8.556, 4.02, 8.732], [9.779, 0.637, 7.92], [4.93, 0.644, 12.627], [7.931, 7.057, 11.503], [2.232, 6.563, 5.914], [0.706, 2.235, 10.914], [5.492, 5.26, 9.841], [9.713, 10.197, 12.63], [8.252, 3.256, 10.102], [9.376, 7.301, 11.803], [7.074, 5.351, 5.484], [8.817, 5.601, 9.055], [9.606, 3.711, 12.312], [9.993, 3.36, 6.247], [0.461, 4.718, 10.205], [2.828, 0.841, 11.133], [3.708, 4.437, 5.959], [0.623, 10.193, 9.87], [3.584, 1.677, 6.567], [1.54, 4.446, 12.564], [7.146, 3.866, 6.153], [4.938, 2.538, 10.663], [3.007, 8.745, 10.416], [8.606, 10.084, 10.171], [3.148, 8.15, 11.923], [5.812, 2.971, 5.923], [9.402, 5.275, 17.727], [0.688, 6.484, 23.463], [7.692, 6.483, 23.456], [4.191, 10.365, 21.985], [5.94, 2.529, 23.086], [7.691, 10.367, 21.987], [5.941, 4.0, 21.693], [9.443, 6.528, 21.5], [9.44, 2.529, 23.092], [0.565, 7.961, 19.297], [0.78, 9.893, 13.885], [7.726, 5.296, 19.796], [0.666, 9.167, 17.588], [5.942, 6.527, 21.5], [9.441, 4.0, 21.701], [4.146, 4.033, 18.212], [3.39, 2.8, 12.83], [6.005, 7.992, 17.714], [7.634, 9.234, 18.052], [7.691, 5.114, 21.982], [7.687, 3.677, 23.513], [1.077, 4.061, 15.839], [0.691, 5.116, 21.988], [7.787, 3.954, 18.11], [4.132, 7.742, 19.534], [6.085, 5.231, 17.753], [0.745, 4.175, 17.757], [2.532, 1.264, 19.366], [7.009, 6.321, 14.521], [2.247, 10.499, 17.785], [2.437, 1.28, 21.503], [2.44, 9.253, 21.702], [9.35, 1.244, 19.408], [0.7, 0.472, 19.899], [2.279, 2.807, 18.093], [0.689, 10.367, 21.988], [5.942, 1.277, 21.502], [5.961, 6.666, 19.295], [2.437, 6.531, 21.504], [5.988, 0.151, 17.786], [4.191, 5.115, 21.984], [0.263, 8.972, 15.57], [4.192, 6.482, 23.458], [7.602, 9.628, 15.896], [9.44, 9.251, 21.696], [4.192, 3.674, 23.511], [4.311, 5.28, 19.821], [5.942, 9.249, 21.696], [5.897, 1.453, 19.387], [7.634, 0.022, 19.808], [2.45, 5.359, 17.997], [0.69, 1.234, 23.463], [0.627, 5.375, 19.803], [9.398, 6.654, 19.274], [2.44, 2.529, 23.088], [9.172, 7.87, 17.438], [7.689, 8.925, 23.513], [0.688, 8.927, 23.514], [7.717, 7.821, 19.577], [5.86, 2.75, 17.763], [2.326, 6.793, 19.347], [2.439, 7.779, 23.09], [4.191, 8.924, 23.512], [0.691, 3.677, 23.516], [9.457, 10.41, 17.919], [7.691, 1.234, 23.462], [4.178, 0.045, 19.794], [4.19, 1.232, 23.457], [2.441, 4.001, 21.699], [9.44, 1.28, 21.506], [5.941, 7.777, 23.086], [9.44, 7.778, 23.086], [5.91, 4.413, 15.352], [1.499, 1.018, 14.52], [2.877, 2.711, 14.964], [4.196, 2.547, 19.658], [9.908, 7.538, 13.312], [2.502, 6.126, 15.853], [5.144, 2.259, 15.048], [7.038, 4.089, 12.444], [7.765, 3.31, 16.094], [6.236, 6.129, 12.523], [6.679, 1.304, 16.011], [7.662, 2.528, 19.537], [4.152, 9.186, 17.983], [2.346, 7.92, 17.472], [9.663, 3.746, 14.723], [9.837, 2.789, 18.262], [8.563, 7.849, 15.279], [3.951, 4.343, 16.169]]}, "structure_after_r2SCAN": {"cell_angstrom": [10.5, 10.5, 29.0], "elements": "Si Si Si Si O Si O O O O O O O O Si O Si O O O O Si Si O Si O Si Si O Si O Si O O Si O O Si Si O Si O O O Si O Si O O O O O O O O Si O O O Si O O O O O O Si O O O Si O O O O Hf Hf Hf O O Hf O Hf O Hf O O Hf O O Hf Hf O O Hf Hf O O Hf Hf O O O O Hf O O Hf O Hf O O Hf O O O O O O O Hf O O O O Hf Hf O O O O O Hf Hf O O O O O O O O Hf Hf Dy O Dy O O Na O O O Dy Dy O Dy O Na O Dy O", "tags": "101101010100101010011001100100000010100100011100110111110010110101011110122222222111122111122121111111221112212121212212111211212211122212122222111111111111111111", "positions_angstrom": [[5.4, 9.82, 11.891], [0.029, 0.477, 6.475], [3.99, 1.763, 11.759], [1.5, 1.092, 10.188], [0.359, 4.674, 5.836], [8.195, 3.002, 11.653], [9.82, 3.483, 7.858], [8.269, 1.393, 11.945], [0.684, 6.24, 8.046], [6.968, 9.681, 12.191], [0.181, 1.954, 5.824], [3.672, 9.9, 8.128], [10.305, 7.373, 10.441], [10.15, 7.222, 5.847], [4.523, 3.844, 9.775], [7.643, 7.976, 5.925], [10.34, 6.071, 9.429], [6.54, 6.491, 7.723], [8.519, 3.264, 5.555], [5.135, 10.168, 10.327], [2.181, 8.681, 13.026], [5.299, 6.483, 8.735], [2.772, 0.63, 7.526], [3.192, 4.352, 10.511], [8.279, -0.153, 11.531], [7.267, 3.893, 7.778], [9.726, 9.904, 8.996], [3.088, 4.763, 12.126], [4.418, 3.445, 8.227], [9.18, 8.419, 6.352], [9.658, 9.838, 5.676], [4.358, 3.107, 6.656], [4.987, 6.878, 5.644], [2.139, 1.494, 8.754], [0.48, 3.805, 11.508], [1.559, 10.446, 6.684], [4.692, 8.392, 12.293], [0.732, 6.16, 6.416], [6.57, 6.749, 6.135], [5.19, 7.93, 9.364], [3.713, 6.039, 6.307], [9.44, 8.628, 7.971], [3.912, 6.239, 7.911], [4.412, 5.085, 13.042], [4.16, 9.179, 9.494], [2.824, 6.431, 11.805], [8.556, 4.02, 8.732], [9.779, 0.637, 7.92], [4.882, 0.674, 12.622], [7.955, 7.184, 11.632], [2.232, 6.563, 5.914], [0.71, 2.328, 10.856], [5.491, 5.245, 9.836], [9.51, 9.441, 12.175], [8.284, 3.145, 10.038], [9.452, 7.622, 11.834], [7.074, 5.351, 5.484], [8.817, 5.601, 9.055], [9.556, 3.681, 12.279], [9.993, 3.36, 6.247], [0.434, 4.842, 10.28], [2.788, 0.827, 11.129], [3.708, 4.437, 5.959], [0.546, 10.261, 9.934], [3.584, 1.677, 6.567], [1.504, 4.414, 12.617], [7.146, 3.866, 6.153], [4.942, 2.507, 10.614], [2.93, 8.643, 10.401], [8.423, 10.056, 9.948], [3.088, 7.984, 11.909], [5.812, 2.971, 5.923], [8.668, 4.966, 17.238], [-0.053, 6.098, 22.972], [6.95, 6.097, 22.965], [3.45, 9.978, 21.494], [5.199, 2.143, 22.595], [6.949, 9.98, 21.496], [5.199, 3.614, 21.202], [8.701, 6.142, 21.009], [8.698, 2.142, 22.602], [-0.163, 7.629, 19.006], [0.524, 9.526, 13.698], [7.004, 4.95, 19.333], [-0.048, 9.009, 17.441], [5.2, 6.141, 21.009], [8.7, 3.614, 21.211], [3.418, 3.737, 17.732], [3.311, 2.922, 12.616], [5.269, 7.672, 17.242], [6.883, 8.914, 17.567], [6.95, 4.728, 21.492], [6.945, 3.29, 23.022], [0.29, 3.891, 15.418], [-0.05, 4.73, 21.498], [7.075, 3.62, 17.689], [3.424, 7.415, 19.071], [5.399, 4.937, 17.28], [0.018, 3.886, 17.34], [1.83, 0.97, 18.86], [6.968, 5.941, 14.322], [1.618, 10.246, 17.292], [1.696, 0.894, 21.012], [1.698, 8.866, 21.211], [8.586, 0.918, 18.948], [-0.024, -0.012, 19.294], [1.609, 2.487, 17.472], [-0.053, 9.98, 21.498], [5.201, 0.891, 21.012], [5.238, 6.343, 18.821], [1.695, 6.145, 21.014], [5.26, -0.15, 17.3], [3.449, 4.729, 21.493], [-0.274, 8.958, 15.377], [3.451, 6.095, 22.968], [6.938, 9.295, 15.458], [8.698, 8.865, 21.206], [3.45, 3.288, 23.02], [3.604, 4.937, 19.341], [5.2, 8.863, 21.205], [5.156, 1.124, 18.92], [6.872, -0.328, 19.334], [1.716, 5.054, 17.572], [-0.052, 0.848, 22.973], [-0.124, 5.008, 19.321], [8.679, 6.328, 18.826], [1.699, 2.142, 22.598], [8.574, 7.616, 17.075], [6.948, 8.539, 23.022], [-0.054, 8.54, 23.023], [6.986, 7.478, 19.091], [5.159, 2.484, 17.383], [1.604, 6.489, 18.906], [1.698, 7.393, 22.599], [3.45, 8.537, 23.022], [-0.051, 3.291, 23.025], [8.654, 10.159, 17.434], [6.949, 0.848, 22.972], [3.438, -0.281, 19.304], [3.448, 0.846, 22.967], [1.699, 3.615, 21.209], [8.698, 0.894, 21.015], [5.199, 7.391, 22.595], [8.698, 7.392, 22.595], [5.241, 4.205, 15.03], [1.019, 0.82, 13.966], [2.103, 2.608, 14.685], [3.434, 2.229, 19.182], [10.05, 7.302, 13.285], [1.627, 5.94, 15.421], [4.274, 2.023, 14.893], [6.996, 3.785, 12.322], [7.037, 2.971, 15.697], [6.354, 5.874, 12.316], [5.938, 1.028, 15.556], [6.937, 2.174, 19.098], [3.431, 8.863, 17.504], [1.56, 7.66, 17.137], [8.704, 4.114, 14.56], [9.164, 2.487, 17.91], [8.234, 7.691, 14.936], [3.227, 4.26, 15.72]]}, "notes_on_the_results": {"known_limit": "Where our DFT code holds a lanthanide's 4f shell in the core, it uses pslibrary's PAW files with an added f projector. That projector was set by agreement with VASP, so a repeat in VASP isn't wholly independent. "}, "run_times": ["melt and quench of 2 cells with the learned potential PET-MAD, 64 runs (162 atoms): 2,286 to 7,151 s each on 4 vCPUs (AMD EPYC, Intel Xeon).", "r²SCAN relaxation in our DFT code, 127 runs (162 atoms): 120 to 1,140 s each on 16 vCPUs (AMD EPYC, Intel Xeon).", "HSE06 single point in our DFT code, 4 runs (162 atoms): 818 to 1,476 s each on 16 vCPUs (Intel Xeon)."]}